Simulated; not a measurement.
{"formula": "TiCoBeGa", "space_group": "F-43m", "property": "band gap", "method": {"name": "HSE06, without phonons or spin–orbit coupling, but for the values that name the coupling", "program": "dft", "known_error": "In our tests on eight compounds of Cr, Fe, Co or Ni without moments, HSE06's gap was always wider than the measured one, by 0.5 to 2.3 eV, about as much as it lay above plain r²SCAN's."}, "notes": ["HSE06's band edges were sought on its k-mesh, at points where the ground state's bands lie at or near their edges, and where its own levels pointed to a narrower gap. So a place that symmetry doesn't fix is usually taken from those bands, and is only rough.", "Coordinates of k are in the reciprocal axes of the conventional cell.", "The remaining notes are on the crystal's structure and ground state.", "r²SCAN puts the magnetic metals Cr, Fe and Co too low in energy beside many of their compounds, so one that has been made can seem unstable, most of all where that element is among its competing phases."], "structure": {"cell": {"a": 5.725}, "sites": [["Ti", "4a", 0, 0, 0], ["Co", "4c", 0.25, 0.25, 0.25], ["Be", "4d", 0.75, 0.75, 0.75], ["Ga", "4b", 0.5, 0.5, 0.5]], "relaxed_in": "r²SCAN", "starting_structure": "a calculated one from the Open Quantum Materials Database"}, "values": {"band_gap_eV": 0.77, "gap_type": "indirect", "valence_top_at": "L", "conduction_bottom_at": "X", "least_direct_gap_eV": 1.83, "least_direct_gap_at": "near k = (0.99, 0.31, 0)", "band_gap_with_spin_orbit_eV": 0.77}, "ground_state": {"method": "r²SCAN", "program": "dft", "energy_above_hull_meV_per_atom": 82, "band_gap_eV": 0.48, "magnetic_order": "none"}, "notes_on_the_results": {"notes": ["Spin–orbit coupling doesn't change the gap in r²SCAN on this structure, and so is taken not to change HSE06's."]}, "run_times": {"this_property": ["HSE06 single point with band energies (4 atoms, 7×7×7 k-mesh, bands at 5 k-points): 6 s on 16 vCPUs (AMD EPYC).", "r²SCAN+SOC single point with band energies (4 atoms, 7×7×7 k-mesh, with a search for the band edges over many further k-points): 12 s on 4 vCPUs (Intel Xeon).", "Together these used 2.4 vCPU-minutes.", "Of these, the runs added for a study of the band edges with spin–orbit coupling (methods run: r²SCAN+SOC) used 48 vCPU-seconds.", "A calculation may also rest on runs that weren't added for it."]}}